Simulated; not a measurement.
{"formula": "Ca2LaPaS6", "space_group": "R3", "property": "relaxed structure and formation energy", "method": {"name": "r²SCAN+rVV10", "program": "dft", "known_error": "On compounds of Pa to Cm in our tests, with or without rVV10, it missed over 50 measured formation enthalpies by 0.07 to 0.08 eV per atom and 147 volumes by 2.2% on average. Its competing phases and elements may have used any of our builds. Put on one zero, their energies agreed within 0.13 meV per atom in nine of ten, but about one magnetic run in fifty ended in another state."}, "notes": ["A learned potential took the relaxation's first steps, and DFT finished it. No distortion of lower symmetry was looked for, except any that an order of spins or orbitals brings, so the crystal may be unstable against one.", "The values with spin–orbit coupling rest on a further run, with no atom moved. All the others leave it out. With Pa to Cm we haven't tested the coupling's effect on the formation energy against measurement, and it can differ much between functionals and between programs.", "The hull is built from a list of measured and predicted phases of these elements, in the same method. Most of those were relaxed by a learned potential and then loosely by DFT, which in a few left the potential's cell as it was.", "In our tests the cohesive energies of Th to Cm missed by up to 1 eV per atom.", "A label such as Ca1 counts that element's sites, in the structure's order.", "Our list of phases has no other structure of this formula, so none was compared.", "Few compounds of Pa have been made, so a missing competing phase is likelier than usual.", "Protactinium has no stable isotope, so this crystal is radioactive.", "The gap in r²SCAN+rVV10 is typically 20 to 30% too narrow, by our tests.", "With spin–orbit coupling a gap in r²SCAN+rVV10 is usually too narrow, so it needn't be nearer the real one than the gap without."], "structure": {"cell": {"a": 7.05, "c": 18.613}, "sites": [["Ca", "3a", 0, 0, 0], ["Ca", "3a", 0, 0, 0.4913], ["La", "3a", 0, 0, 0.2051], ["Pa", "3a", 0, 0, 0.6948], ["S", "9b", 0.0064, 0.7154, 0.6025], ["S", "9b", 0.0384, 0.3413, 0.7666]], "relaxed_in": "r²SCAN+rVV10", "before_relaxation": {"source": "a calculated one from the Alexandria database", "space_group": "R3", "cell": {"a": 7.09, "c": 18.784}, "sites": [["Ca", "3a", 0, 0, 0], ["Ca", "3a", 0, 0, 0.4924], ["La", "3a", 0, 0, 0.204], ["Pa", "3a", 0, 0, 0.6951], ["S", "9b", 0.0008, 0.7129, 0.6039], ["S", "9b", 0.0402, 0.3411, 0.7672]]}}, "values": {"formation_energy_eV_per_atom": -2.187, "energy_above_hull_meV_per_atom": 93, "cohesive_energy_eV_per_atom": 5.58, "band_gap_eV": 2.32, "gap_is_direct": true, "least_direct_gap_eV": 2.32, "density_g_per_cm3": 3.99, "volume_Å3_per_atom": 26.71, "magnetic_order": "none", "formation_energy_with_spin_orbit_eV_per_atom": -2.194, "band_gap_with_spin_orbit_eV": 2.13, "least_direct_gap_with_spin_orbit_eV": 2.15, "dimensions_of_bonding": 3, "is_polar": true, "nearest_neighbours_Å": {"Pa–S": 2.65, "Ca–S": 2.77, "La–S": 2.82}, "neighbours": {"Ca1": "6 S (3 at 2.77 and 3 at 2.88 Å) [CaS₆ octahedron, angles 80 to 103°]", "Ca2": "6 S (3 at 2.81 and 3 at 2.90 Å) [CaS₆ octahedron, angles 75 to 106°]", "La": "6 S (3 at 2.82 and 3 at 2.94 Å) [LaS₆ octahedron, angles 81 to 103°]", "Pa": "6 S (3 at 2.65 and 3 at 2.66 Å) [PaS₆ octahedron, angles 83 to 97°]", "S1": "1 Pa at 2.66 Å, 2 Ca at 2.77 and 2.90 Å and 1 La at 2.82 Å", "S2": "1 Pa at 2.65 Å, 2 Ca at 2.81 and 2.88 Å and 1 La at 2.94 Å"}, "shortest_distances_of_other_pairs_Å": {"Ca–Pa": 3.79, "Ca–La": 3.82}, "lowest_mixture_of_other_formulas": [{"formula": "LaPaS4", "space_group": "R-3m", "share_of_atoms": 0.6, "formation_energy_eV_per_atom": -2.143, "structure_is_by_analogy": true}, {"formula": "CaS", "space_group": "Fm-3m", "share_of_atoms": 0.4, "formation_energy_eV_per_atom": -2.485, "structure_is_from": "the Materials Project"}], "energy_above_that_mixture_meV_per_atom": 93}, "notes_on_the_results": {"notes": ["Through its 6 S, Ca1 shares a face with 1 La, edges with 3 Pa, and corners with 6 Ca (Ca–S–Ca 124 to 134°) and 3 La. Through its 6 S, Ca2 shares a face with 1 Pa, edges with 3 La, and corners with 6 Ca (Ca–S–Ca 124 to 134°) and 3 Pa. Through its 6 S, La shares a face with 1 Ca, edges with 3 Ca, and corners with 3 Ca and 6 Pa. Through its 6 S, Pa shares a face with 1 Ca, edges with 3 Ca, and corners with 3 Ca and 6 La.", "The formation energy is relative to fcc Ca, double hcp La, tetragonal Pa and orthorhombic S₈.", "No moments survive from a start with parallel spins.", "The band gap is direct, at a point near k = (0.64, −0.41, 0.23). The conduction bands are as low at the zone-boundary point k = (0.5, 0, 0.5), to within 0.01 eV. Here k is in the reciprocal axes of the conventional cell."]}, "run_times": {"relaxation_and_ground_state": ["The learned potential PET-MAD, first guess at the structure, which DFT may not use (10 atoms): 10 s on 4 vCPUs (AMD EPYC).", "r²SCAN+rVV10 single point, 3 runs (10 atoms): from 11 s (3×3×3 k-mesh) to 31 s (50 k-points, spin-polarised) on 4 vCPUs (Intel Xeon), summing to 65 s.", "r²SCAN+rVV10 relaxation (10 atoms, 50 k-points, 6 steps): 13 s on 16 vCPUs (Intel Xeon).", "r²SCAN+rVV10 single point with band energies, 3 runs (10 atoms, 50 k-points): from 25 s (bands at 38 k-points) to 27 s (bands at 30 k-points) on 4 vCPUs (Intel Xeon), summing to 78 s.", "r²SCAN+rVV10+SOC single point with band energies, 2 runs (10 atoms, 3×3×3 k-mesh): 8 s (with a search for the band edges over many further k-points) and 12 s (bands at 13 k-points) on 16 vCPUs.", "Together these used 19 vCPU-minutes."]}}